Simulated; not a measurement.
{"formula": "Ta2FeAl3", "space_group": "P6_3/mmc", "property": "relaxed structure and formation energy", "method": {"name": "r²SCAN", "program": "dft", "known_error": "On magnetic metals in our tests, it missed measured formation enthalpies by 0.08 eV per atom and volumes by 2% on average. Its competing phases and elements may have used any of our builds. Put on one zero, their energies agreed within 0.13 meV per atom in nine of ten, but about one magnetic run in fifty ended in another state."}, "notes": ["A learned potential took the relaxation's first steps, and DFT finished it. No distortion of lower symmetry was looked for, except any that an order of spins or orbitals brings, so the crystal may be unstable against one.", "The values with spin–orbit coupling rest on a further run, with no atom moved and the spins started along c. All the others leave it out.", "The hull is built from a list of measured and predicted phases of these elements, in the same method. Most of those were relaxed by a learned potential and then loosely by DFT, which in a few left the potential's cell as it was.", "In our tests the cohesive energies of 22 transition metals missed by 0.4 eV per atom on average, and a compound carries its elements' errors in proportion.", "The states at the Fermi level are averaged over about 0.1 eV.", "The formation energy is relative to bcc Ta, ferromagnetic bcc Fe and fcc Al.", "Our list of phases has no other structure of this formula, so none was compared.", "r²SCAN puts the magnetic metals Cr, Fe and Co too low in energy beside many of their compounds, so one that has been made can seem unstable, most of all where that element is among its competing phases. In our tests, the formation energies of CoSb, Co₂P, Zr₂Co, HfCo₂, FeGe, FeSi and Cr₃Si lay about 0.1 to 0.2 eV per atom above measured ones, but those of Pt's alloys with Cr or Fe (CrPt₃, FePt, FePt₃ and Fe₃Pt) lay about as far below.", "r²SCAN can give a metal moments that are too large, or that the real one lacks, and can choose the wrong order."], "structure": {"cell": {"a": 5.058, "c": 8.041}, "sites": [["Ta", "4f", "1/3", "2/3", 0.0647], ["Fe", "2a", 0, 0, 0], ["Al", "6h", 0.8325, 0.665, 0.25]], "relaxed_in": "r²SCAN", "before_relaxation": {"source": "a calculated one from the Open Quantum Materials Database", "space_group": "P6_3/mmc", "cell": {"a": 5.077, "c": 7.986}, "sites": [["Ta", "4f", "1/3", "2/3", 0.0643], ["Fe", "2a", 0, 0, 0], ["Al", "6h", 0.8329, 0.6658, 0.25]]}}, "values": {"formation_energy_eV_per_atom": -0.37, "energy_above_hull_meV_per_atom": 0, "cohesive_energy_eV_per_atom": 5.6, "band_gap_eV": 0.0, "states_at_fermi_level_per_eV_per_atom": 0.36, "unenhanced_sommerfeld_coefficient_mJ_per_K2_per_mol_of_atoms": 0.85, "density_g_per_cm3": 9.29, "volume_Å3_per_atom": 14.85, "magnetic_order": "antiferromagnetic", "kind_of_order_is_decided_in_this_method": true, "net_moment_μB_per_formula_unit": 0.0, "formation_energy_with_spin_orbit_eV_per_atom": -0.373, "band_gap_with_spin_orbit_eV": 0.0, "states_at_fermi_level_with_spin_orbit_per_eV_per_atom": 0.36, "dimensions_of_bonding": 3, "is_polar": false, "nearest_neighbours_Å": {"Fe–Al": 2.49, "Ta–Al": 2.92}, "neighbours": {"Ta": "9 Al (3 at 2.92 and 6 at 2.94 Å), 3 Fe at 2.97 Å and 4 Ta (1 at 2.98 and 3 at 3.10 Å)", "Fe": "6 Al at 2.49 Å and 6 Ta at 2.97 Å [icosahedron]", "Al": "2 Fe at 2.49 Å, 4 Al (2 at 2.52 and 2 at 2.54 Å) and 6 Ta (2 at 2.92 and 4 at 2.94 Å) [icosahedron]"}, "lowest_mixture_of_other_formulas": [{"formula": "TaFeAl", "space_group": "Amm2", "share_of_atoms": 0.5, "formation_energy_eV_per_atom": -0.305, "structure_is_from": "the Materials Project"}, {"formula": "TaAl3", "space_group": "I4/mmm", "share_of_atoms": 0.4, "formation_energy_eV_per_atom": -0.369, "structure_is_from": "the Materials Project"}, {"formula": "Ta2Al", "space_group": "P4_2/mnm", "share_of_atoms": 0.1, "formation_energy_eV_per_atom": -0.302, "structure_is_from": "the Materials Project"}], "energy_above_that_mixture_meV_per_atom": -40}, "notes_on_the_results": {"notes": ["The relaxed crystal is itself among the listed phases, one from OQMD."]}, "run_times": {"relaxation_and_ground_state": ["The learned potential PET-OMat, first guess at the structure, which DFT may not use (12 atoms): 8 s on 4 vCPUs (AMD EPYC).", "r²SCAN single point, 8 runs (12 atoms): from 8 s (320 k-points, light settings) to 18 s (8×8×8 k-mesh, spin-polarised, light settings) on 4 vCPUs (AMD EPYC), summing to 1.9 min.", "r²SCAN single point, 10 runs (spin-polarised): from 7 s (12 atoms, 320 k-points, light settings) to 70 s (24 atoms, 256 k-points, light settings) on 16 vCPUs, summing to 3.5 min.", "r²SCAN relaxation, 2 runs (12 atoms, 320 k-points, spin-polarised): 15 s (5 steps) and 17 s (4 steps) on 16 vCPUs (AMD EPYC).", "r²SCAN single point with band energies (12 atoms, 600 k-points, bands at 173 k-points, spin-polarised): 18 s on 16 vCPUs (AMD EPYC).", "r²SCAN single point with density of states (12 atoms, 144 k-points, 1,152-point k-mesh for the density of states, spin-polarised): 11 s on 16 vCPUs (AMD EPYC).", "r²SCAN+SOC single point with density of states (12 atoms, 144 k-points, 1,152-point k-mesh for the density of states): 74 s on 16 vCPUs (AMD EPYC).", "Together these used 1.7 vCPU-hours."]}}